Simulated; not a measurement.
{"formula": "Ag2Te3", "space_group": "R-3m", "property": "band gap", "method": {"name": "HSE06, without phonons or spin–orbit coupling", "program": "dft", "known_error": "In our tests HSE06 closed several narrow gaps, of up to 0.3 eV, and an optical one of 0.75 eV. A zero can also be false where the real crystal has a lower symmetry."}, "notes": ["The calculation keeps the crystal's symmetry, so it could miss a gap that needs orbitals or charges to order, or atoms to pair."], "structure": {"cell": {"a": 4.167, "c": 25.335}, "sites": [["Ag", "6c", 0, 0, 0.3982], ["Te", "3a", 0, 0, 0], ["Te", "6c", 0, 0, 0.2076]], "relaxed_in": "r²SCAN+rVV10", "starting_structure": "a calculated one from the Alexandria database"}, "values": {"band_gap_eV": 0.0, "band_gap_with_spin_orbit_eV": null}, "ground_state": {"method": "r²SCAN+rVV10", "program": "dft", "energy_above_hull_meV_per_atom": 59, "band_gap_eV": 0.0, "band_gap_with_spin_orbit_eV": 0.0, "magnetic_order": "none"}, "notes_on_the_results": {"notes": ["HSE06 with spin–orbit coupling wasn't run, since so plain a metal would have no gap with it either."]}, "run_times": {"this_property": ["HSE06 single point with band energies (5 atoms, 196 k-points, bands at 11 k-points): 2.2 min on 16 vCPUs (AMD EPYC).", "HSE06 single point (5 atoms, 196 k-points): 31 s on 16 vCPUs (AMD EPYC).", "Together these used 44 vCPU-minutes."]}}